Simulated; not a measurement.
{"formula": "ZnGeN2", "space_group": "Pna2_1", "property": "Seebeck coefficient against doping and temperature", "of": {"carriers": "electrons"}, "method": {"name": "Boltzmann equation at a constant relaxation time, on r²SCAN's bands with spin–orbit coupling", "program": "The DFT code and BoltzTraP2 26.3.1", "known_error": "In our only tests with gaps over 1 eV in r²SCAN, on three oxides and TiCoSb, whose gaps reach 2.2 eV, it fell short of all 14 measured coefficients, typically by a third."}, "notes": ["BoltzTraP2 interpolated the bands from 122 k-points that symmetry leaves distinct, and misses further points near the edges by about 1 meV.", "Each mass is that of one parabolic band with as many electrons and the same conductivity or Seebeck coefficient.", "The values without an axis are for grains of all orientations side by side.", "While one sign of carrier conducts, the coefficient depends on how the relaxation time changes with energy, and not on its length. The second set of values has scattering in proportion to the density of states, which in doped crystals missed measurements by more, nearly always falling short, and sometimes had the wrong sign.", "The highest power factor is sought among the dopings of 10¹⁷ to 10²¹ per cm³ that give the coefficient the carriers' own sign, and leave the Fermi level within 0.5 eV of the gap.", "Doping only moves the Fermi level in the static crystal's bands, which is crude at 10²¹ per cm³. Phonon drag and polarons are left out, and whether the crystal can be so doped or so heated isn't calculated.", "The remaining notes are on the crystal's structure and ground state.", "The gap in r²SCAN is typically 20 to 30% too narrow, by our tests."], "caution": "Some of these results are doubtful; see the notes after them.", "values": {"net_doping_per_cm3": [1e+18, 1e+19, 1e+20, 1e+21], "seebeck_coefficient_microvolt_per_K": {"300 K": [-288, -117, -31, null], "600 K": [-378, -191, -61, null], "900 K": [-434, -242, -89, null]}, "seebeck_coefficient_with_scattering_by_density_of_states_microvolt_per_K": {"300 K": [-239, -81, -13, null], "600 K": [-326, -143, -29, null], "900 K": [-378, -188, -47, null]}, "seebeck_coefficient_by_axis_microvolt_per_K": {"a": {"300 K": [-288, -117, -31, null], "600 K": [-378, -191, -61, null], "900 K": [-433, -241, -89, null]}, "b": {"300 K": [-288, -117, -31, null], "600 K": [-378, -191, -61, null], "900 K": [-434, -242, -89, null]}, "c": {"300 K": [-288, -117, -31, null], "600 K": [-378, -191, -61, null], "900 K": [-434, -242, -89, null]}}, "conductivity_over_relaxation_time_1e18_per_ohm_m_s": {"300 K": [0.14, 1.3, 11, null], "600 K": [0.13, 1.3, 11, null], "900 K": [0.12, 1.2, 10, null]}, "conductivity_over_relaxation_time_by_axis_1e18_per_ohm_m_s": {"a": {"300 K": [0.13, 1.3, 11, null], "600 K": [0.13, 1.2, 10, null], "900 K": [0.12, 1.2, 10, null]}, "b": {"300 K": [0.13, 1.2, 10, null], "600 K": [0.12, 1.2, 10, null], "900 K": [0.12, 1.1, 9.9, null]}, "c": {"300 K": [0.15, 1.4, 12, null], "600 K": [0.14, 1.3, 11, null], "900 K": [0.13, 1.3, 11, null]}}, "fermi_level_above_the_conduction_band_bottom_eV": {"300 K": [-0.02, 0.08, 0.34, null], "600 K": [-0.1, 0.05, 0.33, null], "900 K": [-0.2, 0.0, 0.32, null]}, "conductivity_mass_in_electron_masses": {"300 K": [0.21, 0.21, 0.26, null], "600 K": [0.22, 0.22, 0.27, null], "900 K": [0.23, 0.24, 0.27, null]}, "seebeck_mass_in_electron_masses": {"300 K": [0.2, 0.2, 0.22, null], "600 K": [0.2, 0.21, 0.22, null], "900 K": [0.21, 0.21, 0.23, null]}, "highest_power_factor_over_relaxation_time_1e10_W_per_m_K2_s": {"300 K": 1.8, "600 K": 5.0, "900 K": 8.9}, "doping_at_that_power_factor_per_cm3": {"300 K": 8e+18, "600 K": 2e+19, "900 K": 4e+19}, "seebeck_coefficient_at_that_power_factor_microvolt_per_K": {"300 K": -134, "600 K": -135, "900 K": -136}, "gap_of_these_bands_eV": 2.3}, "structure": {"cell": {"a": 5.447, "b": 6.425, "c": 5.187}, "sites": [["Zn", "4a", 0.0837, 0.1245, 0], ["Ge", "4a", 0.0766, 0.6254, 0.0009], ["N", "4a", 0.0661, 0.61, 0.3596], ["N", "4a", 0.0979, 0.1403, 0.393]], "relaxed_in": "r²SCAN", "starting_structure": "a measured one from the Crystallography Open Database"}, "ground_state": {"method": "r²SCAN", "program": "dft", "energy_above_hull_meV_per_atom": 0, "magnetic_order": "none"}, "notes_on_the_results": {"notes": ["The bands have a gap of 2.30 eV, against a gap of 2.30 eV without spin–orbit coupling.", "Within 0.3 eV of their bottom, the conduction bands have minima at Γ (one valley).", "A null Seebeck coefficient at one doping is where the Fermi level would lie over 0.5 eV beyond the gap, which wasn't calculated."]}, "run_times": {"this_property": ["r²SCAN+SOC single point with band energies, 4 runs (16 atoms, 54 k-points): from 58 s (bands at 9 k-points) to 1.8 min (bands at 54 k-points) on 16 vCPUs (AMD EPYC), summing to 5.7 min.", "BoltzTraP2, band interpolation and Boltzmann transport (16 atoms, 16 bands, 122 irreducible k-points): 13 s on 4 vCPUs (Intel Xeon).", "BoltzTraP2, band interpolation and search for valleys (16 atoms, 16 bands, 122 irreducible k-points): 9 s on 4 vCPUs (Intel Xeon).", "Together these used 93 vCPU-minutes."]}}